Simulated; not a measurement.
{"formula": "Cs2CeAsS3Cl2", "space_group": "Pnma", "property": "band gap", "method": {"name": "HSE06, without phonons or spin–orbit coupling", "program": "dft", "known_error": "We have no test on such magnets, and in our tests on 44 magnetic insulators of 3d metals HSE06 missed the measured gap by 0.7 eV on average."}, "notes": ["Coordinates of k are in the reciprocal axes of the conventional cell.", "The remaining notes are on the crystal's structure and ground state.", "r²SCAN leaves the 4f electron of trivalent Ce at the Fermi level, which can make an insulator a metal. A partly filled 4f shell has several states in r²SCAN, and a calculation can end in one that is up to 0.1 eV per atom above the lowest.", "r²SCAN+rVV10 can choose the wrong magnetic order, or give one to a crystal that really has none."], "caution": "The crystal's structure or ground state is in some doubt; see the notes after the results.", "values": {"band_gap_eV": 3.02, "gap_type": "direct", "valence_top_at": "zone-boundary point k = (0.5, 0, 0.5)", "conduction_bottom_at": "zone-boundary point k = (0.5, 0, 0.5)", "least_direct_gap_eV": 3.02}, "structure": {"cell": {"a": 17.655, "b": 6.579, "c": 9.362}, "sites": [["Cs", "4c", 0.0712, 0.25, 0.0415], ["Cs", "4c", 0.2797, 0.25, 0.3388], ["Ce", "4c", 0.4401, 0.25, 0.934], ["As", "4c", 0.1368, 0.25, 0.6282], ["S", "4c", 0.0914, 0.25, 0.4044], ["S", "8d", 0.062, 0.5049, 0.7007], ["Cl", "4c", 0.2787, 0.25, 0.9707], ["Cl", "4c", 0.3918, 0.25, 0.6411]], "relaxed_in": "r²SCAN+rVV10", "starting_structure": "a calculated one from the Materials Project"}, "ground_state": {"method": "r²SCAN+rVV10", "program": "dft", "energy_above_hull_meV_per_atom": 9, "band_gap_eV": 0.92, "magnetic_order": "ferromagnetic", "kind_of_order_is_decided_in_this_method": false}, "notes_on_the_results": {"notes": ["Both edges belong to the majority spin.", "The valence bands are as high at Γ, to within 0.01 eV.", "The conduction bands are as low at the zone-boundary point k = (0, 0, 0.5), to within 0.01 eV.", "The remaining notes are on the crystal's structure and ground state.", "The magnetic order is undecided, since the runs disagree on how the lowest states rank.", "The magnetic order is in doubt, since the runs that ranked the orders may have filled the orbitals differently."]}, "run_times": {"this_property": ["HSE06 single point with band energies (36 atoms, 6 k-points, bands at 6 k-points, spin-polarised): 27 min on 32 vCPUs (AMD EPYC)."]}}